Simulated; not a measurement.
{"formula": "HfN", "space_group": "Fm-3m", "property": "sound speeds, the Debye temperature, and rough estimates of the thermal conductivity", "method": {"name": "Christoffel's equation for sound, starting from the crystal as relaxed in rVV10", "program": "VASP 6.6.1", "run_in": "rVV10", "by_quantity": ["Debye temperature, longitudinal speed of sound, transverse speed of sound: rVV10, from the elastic constants"], "in_general": "The elastic constants, from strained cells in the ground state's own method, give the speeds and the Debye temperature. Cahill's model gives the conductivity of a glass, and Slack's formula a rough one for the crystal, with no scattering calculated and the anharmonicity guessed from Poisson's ratio. In our test on 51 measured crystals, with r²SCAN's elastic constants, Slack's was typically off by a factor of 2.6, either way. The ground state's own program gives the stresses. Our own scripts fit the elastic constants to them, and apply the published formulas."}, "values": {"longitudinal_sound_speed_of_a_polycrystal_in_km/s": 5.84, "shear_sound_speed_of_a_polycrystal_in_km/s": 3.28, "Debye_mean_of_the_sound_speeds_in_km/s": 3.61, "highest_sound_speed_in_any_direction_in_km/s": 6.5, "lowest_sound_speed_in_any_direction_in_km/s": 2.82, "acoustic_impedance_of_a_polycrystal_in_MRayl": 77.8, "Debye_temperature_from_the_elastic_constants_in_K": 469, "least_lattice_thermal_conductivity_at_300_K_by_Cahill's_model_in_W/(m_K)": 1.13, "lattice_thermal_conductivity_at_300_K_by_Slack's_formula_in_W/(m_K)": null}, "structure": {"cell": {"a": 4.581}, "sites": [["Hf", "4a", 0, 0, 0], ["N", "4b", 0.5, 0.5, 0.5]], "relaxed_in": "rVV10", "starting_structure": "a measured one from the Crystallography Open Database"}, "notes_on_the_results": {"notes": ["Sound, from the elastic constants by VASP's rVV10: in a polycrystal 5.84 km/s lengthwise and 3.28 in shear, from a bulk modulus of 263 GPa, a shear modulus of 144 GPa and a density of 13.30 g/cm³. Its acoustic impedance is 77.8 MRayl.", "The three waves' speeds in km/s are 6.50, 2.82 and 2.82 along a. Over all directions they range from 2.82 to 6.50.", "Debye temperature: 469 K, from a mean speed of 3.61 km/s, which is over the single crystal's directions and weights the slowest waves most.", "Cahill's model gives 1.13 W/(m K) at 300 K for the conductivity that its lattice would have as a glass, which is roughly the least that it could have.", "In rVV10 it is a metal, whose electrons carry and scatter heat, so Slack's estimate is left out."]}, "run_times": {"this_calculation": ["The learned potential PET-OMat, finite-difference Hessian to precondition DFT's relaxation, 2 runs (2 atoms): 1 s each on 4 vCPUs (AMD EPYC).", "VASP, rVV10 relaxation in a fixed cell for the elastic constants, 2 runs (2 atoms, 25×25×25 k-mesh, 1 step): 81 to 84 s each on 16 vCPUs.", "Together these used 44 vCPU-minutes."]}}